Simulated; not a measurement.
{"formula": "Sr4F9", "space_group": "I4/mmm", "property": "orbital make-up of the electronic states", "method": {"name": "r²SCAN, with Löwdin's projections of the states", "program": "our DFT code", "known_error": "In our tests on 61 crystals, our DFT code and VASP agreed within 0.05 eV on a centre and 1 point on a share nine times in ten, but another choice of orbitals often changes a share by 10 to 60% of itself, and typically moves a centre by 0.1 eV, or by 0.3 for an early metal's d and 0.7 for a metal's p."}, "notes": ["Our DFT code projects the states on free atoms' orbitals, made orthogonal by Löwdin's method, and our own script averages over energy, so counts and shares are approximate.", "A shell's centre is the mean energy of the middle 80% of its filled states, over all its element's atoms, and its marks are the means around their 10% and 90% points. Its count includes its share of the bonds, so a formally empty shell has one too.", "What a shell has below the lowest energy that is counted, as in the 2s bands of N, O and F, is left out, so its count can be short.", "Energies are from the valence-band top, and states are counted down to −12 eV. A shell may have gaps between its marks, so its centre is a mean and needn't be a level. Weight in a distant band can pull a mark far out, and the centre too.", "The shares of the highest filled and the lowest empty state are means over any states that are degenerate with them. Those within 0.3 eV can differ, since a flatter band nearby can outweigh that state.", "The rest of the states lies in shells that aren't named, such as most elements' outer s, or in no orbital, as between the atoms. Most metals' empty p shells aren't projected on, so their neighbours' counts and shares take in part of that weight.", "The empty d shell of Sr is projected on for the shares, and not for the counts.", "The d shell of Sr is wide enough to take in part of the neighbours' states, so its weight in the filled states can be too high.", "The remaining notes are on the crystal's structure and ground state.", "Where the moments lie on non-metals, the gap in r²SCAN can be far narrower than a hybrid functional's.", "r²SCAN can choose the wrong magnetic order, or give one to a crystal that really has none."], "caution": "The crystal's structure or ground state is in some doubt; see the notes after the results.", "values": {"filled_shells": {"F 2p": {"electrons_per_atom": 5.7, "centre_eV": -1.13, "lower_mark_eV": -2.3, "upper_mark_eV": -0.3}}, "shares_within_0.3_eV_of_the_valence_band_top_percent": {"F 2p": 98, "Sr 4d": 1, "the rest": 1}, "shares_within_0.3_eV_of_the_conduction_band_bottom_percent": {"F 2p": 98, "Sr 4d": 1, "the rest": 1}, "shares_of_the_highest_filled_state_percent": {"F 2p": 99, "the rest": 1}, "shares_of_the_lowest_empty_state_percent": {"F 2p": 97, "Sr 4d": 2, "the rest": 1}, "other_spins_edge_below_the_valence_band_top_eV": 0.03, "other_spins_edge_above_the_conduction_band_bottom_eV": 7.35, "top_and_bottom_have_opposite_spins": false}, "structure": {"cell": {"a": 5.844, "c": 11.56}, "sites": [["Sr", "4c", 0, 0.5, 0], ["Sr", "4e", 0, 0, 0.2415], ["F", "2a", 0, 0, 0], ["F", "16m", 0.2417, 0.2417, 0.3731]], "relaxed_in": "r²SCAN", "starting_structure": "a calculated one, made by putting other elements into a structure from the Materials Project or the Crystallography Open Database and relaxing it with the learned potential PET-OMat"}, "ground_state": {"method": "r²SCAN", "program": "our DFT code", "energy_above_hull_meV_per_atom": 40, "magnetic_order": "ferromagnetic", "kind_of_order_is_decided_in_this_method": false}, "notes_on_the_results": {"notes": ["The remaining notes are on the crystal's structure and ground state.", "A distortion to a lower symmetry strains the crystal by up to 1.7% and shifts atoms by up to 0.06 Å, which is averaged out in the structure that is given."]}, "run_times": {"this_property": ["Our DFT code, r²SCAN single point with density of states, 2 runs (26 atoms, 100 k-points, 448-point k-mesh for the density of states, spin-polarised): 92 s to 1.7 min each on 16 vCPUs (AMD EPYC).", "Of these, the runs added for the analysis of the shells (methods run: r²SCAN) used 25 vCPU-minutes.", "Of these, the runs added for the analysis of the band edges (methods run: r²SCAN) used 28 vCPU-minutes.", "A calculation may also rest on runs that weren't added for it."]}}